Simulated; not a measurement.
{"formula": "C12H16CdK2N12O16", "space_group": "C2/m", "property": "spin–orbit splittings at the band edges", "method": {"name": "r²SCAN with spin–orbit coupling", "program": "dft", "known_error": "In our tests on 11 semiconductors with no atom heavier than tellurium, r²SCAN's split-off energies were typically 5% under the measured ones (in Carrier and Wei, arXiv:cond-mat/0403409), while its gaps are usually too narrow, and its spin splittings have had only one test against measurement (Sakano et al., arXiv:1205.3005)."}, "notes": ["The bands, and so the gap, were made self-consistent with spin–orbit coupling, with no atom moved.", "The crystal has an inversion, which with time reversal keeps every level twofold, so no band's spins are split.", "Coordinates of k are in the reciprocal axes of the conventional cell.", "The remaining notes are on the crystal's structure and ground state.", "The gap in r²SCAN+rVV10 is typically 20 to 30% too narrow, by our tests."], "structure": {"cell": {"a": 10.458, "b": 16.111, "c": 6.831, "beta": 97.85}, "sites": [["K", "4i", 0.3574, 0, 0.2171], ["Cd", "2a", 0, 0, 0], ["C", "4g", 0, 0.3164, 0], ["C", "4h", 0, 0.3176, 0.5], ["C", "8j", 0.1021, 0.1855, 0.5927], ["C", "8j", 0.1044, 0.1842, 0.0889], ["O", "4g", 0, 0.3923, 0], ["O", "4h", 0, 0.3935, 0.5], ["O", "4i", 0.1044, 0, 0.3308], ["O", "4i", 0.1928, 0, 0.8614], ["O", "8j", 0.1988, 0.1496, 0.6805], ["O", "8j", 0.2021, 0.1483, 0.1713], ["N", "4g", 0, 0.1425, 0], ["N", "4h", 0, 0.1432, 0.5], ["N", "8j", 0.1007, 0.2711, 0.591], ["N", "8j", 0.1013, 0.27, 0.0887], ["H", "8j", 0.071, 0.0487, 0.3935], ["H", "8j", 0.178, 0.302, 0.6699], ["H", "8j", 0.1789, 0.3014, 0.1649], ["H", "8j", 0.1981, 0.0493, 0.7785]], "relaxed_in": "r²SCAN+rVV10", "starting_structure": "a measured one from the Crystallography Open Database"}, "values": {"r²SCAN_gap_without_the_coupling_eV": 5.07, "r²SCAN_gap_with_the_coupling_eV": 5.07, "valence_top_at": "near k = (0.33, 0, −0.25)", "conduction_bottom_at": "zone-boundary point k = (0, 1, 0)", "valence_spin_splitting_meV": 0, "valence_spin_splitting_coefficient_α_eV_Å": 0, "conduction_spin_splitting_meV": 0, "conduction_spin_splitting_coefficient_α_eV_Å": 0}, "ground_state": {"method": "r²SCAN+rVV10", "program": "dft", "energy_above_hull_meV_per_atom": 0, "magnetic_order": "none"}, "notes_on_the_results": {"notes": ["Without the coupling, neither edge is a threefold level that lies clear of the other bands, so no split-off energy is given."]}, "run_times": {"this_property": ["r²SCAN single point, 2 runs (59 atoms): 10 s (24 k-points) and 17 s (80 k-points) on 16 vCPUs (AMD EPYC).", "r²SCAN single point with band energies, 2 runs (59 atoms, 24 k-points): 22 s (bands at 51 k-points) and 23 s (bands at 24 k-points) on 16 vCPUs (AMD EPYC).", "r²SCAN+SOC single point with band energies (59 atoms, 24 k-points, with a search for the band edges over many further k-points): 54 s on 16 vCPUs (AMD EPYC).", "Together these used 34 vCPU-minutes."]}}